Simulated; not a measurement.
{"formula": "CoF2", "space_group": "Pa-3", "property": "a calculation that gave no result", "of": {"calculation": "magnetocrystalline anisotropy", "settings": {"functional": "r2SCAN", "self-consistent": false}}, "method": {"name": "magnetocrystalline anisotropy, for the crystal as relaxed in r²SCAN+U (U = 2.3 eV on Co)", "program": "dft"}, "notes": ["The remaining notes are on the crystal's structure and ground state.", "In our tests on five chlorides and bromides, the gap in r²SCAN with a U was up to 1.5 eV too narrow. We have tested no fluoride, whose gap may be several eV too narrow.", "r²SCAN+U can choose the wrong magnetic order, or give one to a crystal that really has none."], "caution": "The crystal's structure or ground state is in some doubt; see the notes after the results.", "structure": {"cell": {"a": 5.052}, "sites": [["Co", "4a", 0, 0, 0], ["F", "8c", 0.3342, 0.3342, 0.3342]], "relaxed_in": "r²SCAN+U (U = 2.3 eV on Co)", "starting_structure": "a calculated one from the Materials Cloud three-dimensional crystals database, as copied in the data set Massive Atomic Diversity"}, "ground_state": {"method": "r²SCAN+U", "program": "dft", "energy_above_hull_meV_per_atom": 25, "magnetic_order": "antiferromagnetic"}, "notes_on_the_results": {"notes": ["The anisotropy is not settled, since the spins' response to spin–orbit coupling comes out unstable. An unstable response may be the method's fault, or the calculated collinear order may be no minimum.", "The remaining notes are on the crystal's structure and ground state.", "The crystal lies 25 meV per atom above another structure of this formula, a measured one (COD 2103614) in space group P4_2/mnm."]}, "run_times": {"this_calculation": ["r²SCAN single point with force-theorem magnetic anisotropy, stopped by an error, 3 runs (12 atoms, 5×5×5 k-mesh, spin-polarised): 74 s to 1.7 min each on 16 vCPUs (AMD EPYC), summing to 4.4 min."]}}